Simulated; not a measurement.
{"formula": "MgGeN2", "space_group": "Cm", "property": "point defect", "of": {"defect": "Ge on Mg's site", "site": ["Mg", "2a", 0, 0, 0]}, "method": {"name": "r²SCAN supercell at one k-point, searched from several starting structures in PBEsol, relaxed in VASP, given its energies by single points in our DFT code, corrected for its size, and set against HSE06's band edges", "program": "VASP 6.6.1 for the supercells' structures, with our DFT code for their energies, our DFT code for the band edges and the permittivity, and pydefect 0.10.1 for the correction", "known_error": "This sort of defect wasn't checked systematically, but donors' levels deeper than 0.1 eV were 0.4 eV from measured ones on average, and anion vacancies' 0.6 eV; formation energies were 0.5 eV off for Schottky and Frenkel pairs, nearly all in halides, and a like calculation of neutral oxygen vacancies was 0.8 eV off. All those tests but the oxygen vacancies' had VASP's energies for the supercells, and not our DFT code's. The cells weren't relaxed again in our DFT code, which would usually change the energies only slightly."}, "notes": ["Charges from +2 to 0 were calculated, in a supercell of 80 atoms whose images lie 10.5 Å apart. There, at one mean-value k-point, away from Γ, VASP relaxed twelve defect structures with PBEsol, and then, with r²SCAN, the best at each charge that the defect held. A relaxation stops, often at its first step in the second functional, once it is predicted to gain under 4 meV more in the first or 8 meV in the second, and that gain is counted. One that runs out of steps may have up to 50 meV left. The size correction (after Kumagai and Oba) uses a static permittivity of 7.8 to 10.1 by axis. Of two sites it is on the one that is lowest at a charge of +2, by 0.27 eV in PBEsol. Its other charges were started only there, and on another site its levels may differ.", "The remaining notes are on the crystal's structure and ground state.", "The gap in r²SCAN is typically 20 to 30% too narrow, by our tests."], "caution": "Some of these results are doubtful; see the notes after them.", "values": {"host_band_gap_eV": 2.76, "stable_charges": [2, 1], "further_charges_may_be_stable": true, "transition_levels": [{"charges": "+2/+1", "above_valence_band_eV": null, "below_conduction_band_eV": null}], "formation_energy_with_fermi_level_at_valence_band_top_eV": {"+2": -1.81, "+1": null}, "formation_energy_with_fermi_level_in_mid_gap_eV": 0.95, "growth_for_these_energies": {"chemical_potentials_from_elements_at_0_K_eV": {"Ge": 0.0, "Mg": -1.03}, "in_equilibrium_with": ["elemental Ge", "solid Mg₃N₂ from the Materials Project"]}, "unpaired_electrons": {"+2": 0, "+1": 1}}, "structure": {"cell": {"a": 10.547, "b": 3.149, "c": 5.738, "beta": 98.56}, "sites": [["Mg", "2a", 0, 0, 0], ["Mg", "2a", 0.2491, 0, 0.7536], ["Ge", "2a", 0.4955, 0, 0.5144], ["Ge", "2a", 0.7463, 0, 0.2661], ["N", "2a", 0.2004, 0, 0.0944], ["N", "2a", 0.4428, 0, 0.7956], ["N", "2a", 0.6728, 0, 0.5405], ["N", "2a", 0.9296, 0, 0.3325]], "relaxed_in": "r²SCAN", "starting_structure": "a calculated one from the Alexandria database"}, "ground_state": {"method": "r²SCAN", "program": "our DFT code", "energy_above_hull_meV_per_atom": 99, "magnetic_order": "none"}, "notes_on_the_results": {"notes": ["Aligned by the mean electrostatic potential, HSE06's valence-band top lies 0.62 eV below r²SCAN's, and its conduction-band bottom 0.19 eV above r²SCAN's, whose gap is 1.94 eV with the supercell's settings. Unless it is said below, a deep level stays put while those edges move, so its depth changes by that edge's shift.", "The formation energies and levels are from single points in our DFT code with r²SCAN, at the same k-point, on the structures that VASP relaxed: the perfect cell's and the defect's at charges of +2, +1 and 0, and also as the trapped electron distorts it. The elements' energies are our DFT code's too, as the chemical potentials are. The structures, the spins, the orbitals that decide which states count, the band masses and the relaxation that follows a capture are VASP's. So are r²SCAN's own gap and band edges above.", "It isn't known whether the defect can turn negative.", "At a charge of +2, it has 4 N at 1.86 to 2.01 Å, where Mg had 4 N at 2.00 to 2.15 Å. At a charge of +1 the defect has the localised electron. 30% of its orbital is on one Ge, with 41% in all on four N nearby. The Ge's 4 bonds to N, of 1.86 to 2.01 Å, lengthen by between 0.04 and 0.33 Å.", "By these energies the crystal can't form from N₂ at 1000 K and 1 bar (−1.03 eV for N), so the growth that needs the least of that gas is taken, whether or not it is the best.", "The following capture's numbers are only for information, and aren't settled, since the energy of one of its two charges isn't. At a charge of +1 the defect can capture a hole from the valence-band top, which frees 2.20 eV. The atoms then move, by 2.1 amu^½ Å in mass-weighted distance, and give 1.02 eV to phonons, so the emission peaks at 1.18 eV. Of that relaxation, 0.19 eV is the correction for the cell's size, mostly for the ions' polarisation beyond it. The motion and its forces are only those within the cell. By the forces that set off that motion, the phonons' mean energy is 60 meV, and so the Huang–Rhys factor is 17. That makes the band 0.58 eV wide at half its height in the cold, and 0.64 eV at 300 K. The two states' parabolas cross 0.34 eV up, which is the classical barrier to capture without light. Any error in HSE06's gap passes into these energies.", "These further numbers aren't settled. By r²SCAN's own states, at +2, +1 and 0, without the trapped one, the metastable (+1/0) lies 0.48 eV below the conduction-band bottom, and (+2/0) lies 0.26 eV below the conduction-band bottom. A carrier in a wide orbital is counted from its band edge there, and moves with it from r²SCAN to HSE06. The energy of so spread an electron depends on the cell. At its one k-point, the perfect crystal's lowest empty level lies 0.81 eV above the conduction-band bottom.", "At a charge of +1 the electron is loosely trapped. In our tests such ones came out up to 1.1 eV deeper than in HSE06, so that charge's energy and levels aren't settled. Whether a charge more negative than +1 is stable isn't known, since that turns on an energy that this method can't give.", "These numbers aren't settled, and are only for information. With the Fermi level at the valence-band top, the formation energy came out at 0.39 eV at a charge of +1 and 3.11 eV or less at 0. A bound isn't a run's energy, but that of the next charge with a weakly bound carrier added. A localised carrier's energy is from an orbital of the distorted cell without it, and moves with its band edge from r²SCAN to HSE06. Counted from the valence-band top, the runs put the level (+2/+1) at 2.20 eV.", "With the Fermi level less than 0.90 eV above the valence-band top its energy is below zero, so it would form until it had pushed the Fermi level back.", "Only the nearest neighbours are listed, so longer bonds may be left out. HSE06 often makes so wide a gap too narrow, by a few tenths of an eV or, in the widest, by over 2 eV, so levels may lie further from one edge or both than is given, and one just inside the true gap may be missed. The edges' error also passes into the formation energies of charged states, and of those with a shallow or localised carrier.", "The remaining notes are on the crystal's structure and ground state.", "The crystal lies 99 meV per atom above another structure of this formula, one from the Materials Project in space group Pna2_1."]}, "run_times": {"this_property": ["Our DFT code, r²SCAN single point (8 atoms, 96 k-points): 9 s on 4 vCPUs (Intel Xeon).", "Our DFT code, HSE06 single point with band energies (8 atoms, 96 k-points, bands at 2 k-points): 14 min on 16 vCPUs (Intel Xeon).", "Our DFT code, r²SCAN single point with band energies (8 atoms, 225 k-points, bands at 4 k-points): 12 s on 4 vCPUs (Intel Xeon).", "Our DFT code, r²SCAN DFPT Γ-point phonons, permittivity and Born charges with their ground state (8 atoms, 160 k-points, further k-points of its own for the field's response): 42 s on 16 vCPUs (Intel Xeon).", "pydefect, finite-size charge corrections, 14 runs: 2 to 5 s each on 4 vCPUs (AMD EPYC), summing to 33 s.", "Our DFT code, r²SCAN single point, 5 runs (80 atoms, 1 k-point): from 43 s (charged cell) to 90 s (spin-polarised, charged cell) on 4 vCPUs (Intel Xeon), summing to 5.0 min.", "Our DFT code, r²SCAN single point with band energies (8 atoms, 225 k-points, bands at 20 k-points): 27 s on 4 vCPUs (Intel Xeon).", "Its runs, timed or not, include those on the perfect crystal, and any on an element, but not those behind its hull of competing phases."]}}